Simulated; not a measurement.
{"material": "Si₀.₂₅Ge₀.₇₅/Si₀.₈₇₅Sn₀.₁₂₅ on Si₀.₂₅Ge₀.₇₅(001)", "family": "junctions of silicon, germanium and tin", "design": {"substrate": "Si0.25Ge0.75", "face": "001", "first": "Si0.25Ge0.75", "second": "Si0.875Sn0.125"}, "junction": "Si₀.₂₅Ge₀.₇₅/Si₀.₈₇₅Sn₀.₁₂₅ on Si₀.₂₅Ge₀.₇₅(001)", "substrate": "Si0.25Ge0.75", "face": "001", "method": "VASP 6.6.1, with our DFT code for larger cells. Each layer is strained to the substrate's lattice and relaxed in r²SCAN+rVV10. Its band edges are HSE06's, plus the shift that spin–orbit coupling gives the valence edge in r²SCAN. A superlattice of the two, relaxed in r²SCAN, lines them up. An alloy's conduction edge is the centre of its lowest unfolded valley. An alloy's valence edge comes from the centre of its cell's three top levels, split again by the standard three-band formula, with its parents' calculated splitting under this strain and the cell's own strength of spin–orbit coupling. For both layers, our DFT code then relaxed the small cell and several random ones of 256 atoms in r²SCAN+rVV10, under the same strain, and calculated their levels in HSE06. The random cells' mean edges take the place of the small cell's. They are lined up with that cell by the mean potential at their atoms. The two programs' energies are matched at the small cell's highest filled and lowest empty levels, and our DFT code's unfolded weights are scaled to match VASP's in the small cell. The superlattice, the spin–orbit shift and the structures that are shown are the small cell's. In each random cell, the top levels that the strain leaves within 0.1 eV of the highest are averaged and split again, and a valley's centre leaves out levels over 1 eV above its median.", "check_against_measurements": {"summary": "Against 19 measured junctions on (001), the barrier for holes missed by 0.10 eV on average, which passed narrowly. Most were measured by only one laboratory each, 17 have pure silicon as one side, and only three differ in tin, by up to 10%. The four barriers for electrons all join silicon to alloys with at most 35% germanium, so those in germanium-rich or tin alloys are unchecked, as are junctions of germanium with its tin alloys, the (110) face and the gaps.", "properties": {"barrier for holes": {"bar": "met", "least_change_taken_as_resolved": "0.2 eV"}, "barrier for electrons": {"bar": "missed, with only four measured junctions against the six needed, though those were 0.05 eV off on average", "least_change_taken_as_resolved": "0.2 eV"}}}, "limits": "The atoms are at rest and the interfaces abrupt. Each layer is taken as coherent and uniform, whether or not it could be grown so. This method's gaps are mostly too small, by up to about 0.3 eV in cubic III–V compounds, 0.5 in cubic II–VI ones and 0.9 in ZnO, so it can close a narrow gap that is really open. The random cells' standard errors are only from the scatter between them, and their edges aren't known to have converged with their size. A widely spread valley's centre is only a rough stand-in for a band edge, since real states lie below it. It depends a little on how the two programs' energies are matched, and on how far up its levels are counted. Alloys of very unlike anions can have partly localised states above their valence edge. The check against measurements was made without the larger cells, so it doesn't test that step.", "definition": "A barrier is the step in energy that a carrier meets in passing from the first layer into the second, as the mean of the superlattice's two interfaces. For electrons it is the second layer's conduction edge less the first's, and for holes the first layer's valence edge less the second's.", "barriers_eV": {"HSE06": {"electrons": -0.396, "holes": 0.273}, "HSE06 with spin–orbit coupling": {"electrons": -0.396, "holes": 0.302}}, "alignment_as_calculated": "of type II, with electrons in the second layer and holes in the first, whose edges lie 0.56 eV apart", "first_layer": {"material": "Si0.25Ge0.75", "cell": "one special quasirandom structure of 32 atoms, and 4 random cells of 256 for its edges", "unstrained_a_by_Vegards_law_A": 5.596, "mean_strain_in_plane_percent": 0.0, "strain_along_growth_axis_percent": -0.19, "mean_tensile_stress_in_plane_GPa": 0.2, "mean_bond_lengths_A": {"Ge–Ge": 2.441, "Si–Ge": 2.403, "Si–Si": 2.367}, "band_gap_eV": {"HSE06": 1.033, "HSE06 with spin–orbit coupling": 0.955}, "standard_errors_of_the_random_cells_mean_eV": {"valence_edge": 0.001, "conduction_edge": 0.003, "gap": 0.003}, "HSE06_valleys_above_conduction_edge_eV": {"Δ": [0.01, 0.01, 0.0], "L": [0.09, 0.09, 0.09, 0.09], "X": [0.17, 0.17, 0.15], "Γ": [0.66]}, "splitting_of_top_two_valence_bands_from_its_parents_under_this_strain_eV": 0.0, "small_cells_own_highest_level_above_the_valence_edge_eV": 0.006, "structure_before_relaxing": {"cell_A": [[7.914, 0.0, 0.0], [0.0, 7.914, 0.0], [0.0, 0.0, 11.192]], "symbols": ["Ge", "Ge", "Ge", "Ge", "Si", "Ge", "Ge", "Ge", "Ge", "Ge", "Ge", "Ge", "Si", "Si", "Ge", "Ge", "Ge", "Ge", "Ge", "Si", "Ge", "Ge", "Ge", "Ge", "Ge", "Ge", "Si", "Ge", "Si", "Ge", "Si", "Si"], "positions_A": [[0.0, 0.0, 0.7], [1.978, 0.0, 2.098], [1.978, 1.978, 3.498], [0.0, 1.978, 4.896], [0.0, 0.0, 6.296], [1.978, 0.0, 7.694], [1.978, 1.978, 9.094], [0.0, 1.978, 10.492], [0.0, 3.957, 0.7], [1.978, 3.957, 2.098], [1.978, 5.935, 3.498], [0.0, 5.935, 4.896], [0.0, 3.957, 6.296], [1.978, 3.957, 7.694], [1.978, 5.935, 9.094], [0.0, 5.935, 10.492], [3.957, 0.0, 0.7], [5.935, 0.0, 2.098], [5.935, 1.978, 3.498], [3.957, 1.978, 4.896], [3.957, 0.0, 6.296], [5.935, 0.0, 7.694], [5.935, 1.978, 9.094], [3.957, 1.978, 10.492], [3.957, 3.957, 0.7], [5.935, 3.957, 2.098], [5.935, 5.935, 3.498], [3.957, 5.935, 4.896], [3.957, 3.957, 6.296], [5.935, 3.957, 7.694], [5.935, 5.935, 9.094], [3.957, 5.935, 10.492]]}, "structure_after_relaxing": {"cell_A": [[7.914, 0.0, 0.0], [0.0, 7.914, 0.0], [0.0, 0.0, 11.171]], "symbols": ["Ge", "Ge", "Ge", "Ge", "Si", "Ge", "Ge", "Ge", "Ge", "Ge", "Ge", "Ge", "Si", "Si", "Ge", "Ge", "Ge", "Ge", "Ge", "Si", "Ge", "Ge", "Ge", "Ge", "Ge", "Ge", "Si", "Ge", "Si", "Ge", "Si", "Si"], "positions_A": [[-0.004, -0.005, 0.7], [1.989, -0.004, 2.1], [2.006, 1.983, 3.525], [-0.0, 1.983, 4.945], [-0.008, -0.012, 6.29], [1.959, -0.006, 7.651], [1.974, 2.008, 9.035], [-0.0, 1.987, 10.468], [-0.008, 3.963, 0.706], [1.984, 3.962, 2.094], [1.974, 5.932, 3.51], [-0.024, 5.93, 4.917], [0.017, 3.968, 6.311], [1.984, 3.962, 7.631], [2.005, 5.904, 9.051], [-0.023, 5.928, 10.438], [3.963, -0.035, 0.668], [5.927, -0.027, 2.13], [5.909, 1.987, 3.533], [3.957, 2.009, 4.921], [3.965, 0.02, 6.262], [5.955, -0.028, 7.68], [5.94, 1.983, 9.057], [3.958, 1.982, 10.46], [3.967, 3.992, 0.674], [5.931, 3.985, 2.125], [5.938, 5.928, 3.517], [3.979, 5.905, 4.894], [3.938, 3.94, 6.284], [5.928, 3.983, 7.657], [5.91, 5.93, 9.072], [3.979, 5.932, 10.431]]}}, "second_layer": {"material": "Si0.875Sn0.125", "cell": "one special quasirandom structure of 32 atoms, and 4 random cells of 256 for its edges", "unstrained_a_by_Vegards_law_A": 5.569, "mean_strain_in_plane_percent": 0.48, "strain_along_growth_axis_percent": -0.49, "mean_tensile_stress_in_plane_GPa": 0.9, "mean_bond_lengths_A": {"Si–Si": 2.378, "Si–Sn": 2.54, "Sn–Sn": 2.696}, "band_gap_eV": {"HSE06": 0.909, "HSE06 with spin–orbit coupling": 0.86}, "standard_errors_of_the_random_cells_mean_eV": {"valence_edge": 0.005, "conduction_edge": 0.003, "gap": 0.006}, "HSE06_valleys_above_conduction_edge_eV": {"Δ": [0.08, 0.08, 0.0], "X": [0.19, 0.19, 0.12], "L": [0.79, 0.79, 0.79, 0.79], "Γ": [1.82]}, "splitting_of_top_two_valence_bands_from_its_parents_under_this_strain_eV": 0.044, "small_cells_own_highest_level_above_the_valence_edge_eV": 0.083, "structure_before_relaxing": {"cell_A": [[7.914, 0.0, 0.0], [0.0, 7.914, 0.0], [0.0, 0.0, 11.087]], "symbols": ["Si", "Si", "Si", "Si", "Si", "Si", "Si", "Si", "Si", "Si", "Si", "Si", "Si", "Si", "Si", "Si", "Si", "Si", "Si", "Sn", "Si", "Sn", "Si", "Sn", "Si", "Si", "Si", "Si", "Si", "Si", "Sn", "Si"], "positions_A": [[0.0, 0.0, 0.693], [1.978, 0.0, 2.079], [1.978, 1.978, 3.465], [0.0, 1.978, 4.851], [0.0, 0.0, 6.237], [1.978, 0.0, 7.623], [1.978, 1.978, 9.009], [0.0, 1.978, 10.395], [0.0, 3.957, 0.693], [1.978, 3.957, 2.079], [1.978, 5.935, 3.465], [0.0, 5.935, 4.851], [0.0, 3.957, 6.237], [1.978, 3.957, 7.623], [1.978, 5.935, 9.009], [0.0, 5.935, 10.395], [3.957, 0.0, 0.693], [5.935, 0.0, 2.079], [5.935, 1.978, 3.465], [3.957, 1.978, 4.851], [3.957, 0.0, 6.237], [5.935, 0.0, 7.623], [5.935, 1.978, 9.009], [3.957, 1.978, 10.395], [3.957, 3.957, 0.693], [5.935, 3.957, 2.079], [5.935, 5.935, 3.465], [3.957, 5.935, 4.851], [3.957, 3.957, 6.237], [5.935, 3.957, 7.623], [5.935, 5.935, 9.009], [3.957, 5.935, 10.395]]}, "structure_after_relaxing": {"cell_A": [[7.914, 0.0, 0.0], [0.0, 7.914, 0.0], [0.0, 0.0, 11.083]], "symbols": ["Si", "Si", "Si", "Si", "Si", "Si", "Si", "Si", "Si", "Si", "Si", "Si", "Si", "Si", "Si", "Si", "Si", "Si", "Si", "Sn", "Si", "Sn", "Si", "Sn", "Si", "Si", "Si", "Si", "Si", "Si", "Sn", "Si"], "positions_A": [[0.022, 0.002, 0.693], [1.942, -0.017, 2.106], [1.864, 1.993, 3.343], [0.04, 1.993, 4.788], [0.132, -0.009, 6.078], [1.927, -0.04, 7.615], [1.868, 1.977, 8.901], [0.03, 2.006, 10.402], [0.042, 3.968, 0.717], [1.943, 3.97, 2.105], [1.957, 5.911, 3.463], [0.021, 5.916, 4.814], [0.026, 3.964, 6.176], [1.944, 3.99, 7.622], [1.948, 5.931, 9.04], [0.132, 5.928, 10.516], [3.937, -0.086, 0.82], [5.974, -0.038, 2.079], [6.052, 1.975, 3.369], [3.924, 1.989, 4.799], [3.81, -0.115, 6.211], [5.968, 0.067, 7.519], [6.062, 2.105, 8.992], [3.943, 1.998, 10.405], [3.922, 4.049, 0.844], [5.975, 3.992, 2.082], [5.958, 5.934, 3.491], [3.934, 5.906, 4.829], [3.942, 4.047, 6.307], [5.979, 3.905, 7.522], [5.939, 5.834, 9.15], [3.809, 5.924, 10.531]]}}, "superlattice_before_relaxing": {"cell_A": [[7.914, 0.0, 0.0], [0.0, 7.914, 0.0], [0.0, 0.0, 33.381]], "symbols": ["Ge", "Ge", "Ge", "Ge", "Si", "Ge", "Ge", "Ge", "Ge", "Ge", "Ge", "Ge", "Si", "Si", "Ge", "Ge", "Ge", "Ge", "Ge", "Si", "Ge", "Ge", "Ge", "Ge", "Ge", "Ge", "Si", "Ge", "Si", "Ge", "Si", "Si", "Ge", "Ge", "Ge", "Ge", "Ge", "Ge", "Ge", "Ge", "Ge", "Ge", "Ge", "Si", "Ge", "Ge", "Si", "Ge", "Si", "Si", "Si", "Si", "Si", "Si", "Si", "Si", "Si", "Si", "Si", "Si", "Si", "Si", "Si", "Si", "Si", "Si", "Si", "Sn", "Si", "Sn", "Si", "Sn", "Si", "Si", "Si", "Si", "Si", "Si", "Sn", "Si", "Si", "Si", "Si", "Si", "Si", "Si", "Si", "Si", "Si", "Si", "Si", "Sn", "Si", "Si", "Si", "Si"], "positions_A": [[7.91, 7.909, 0.7], [1.989, 7.91, 2.1], [2.006, 1.983, 3.525], [7.913, 1.983, 4.945], [7.906, 7.902, 6.29], [1.959, 7.908, 7.651], [1.974, 2.008, 9.035], [7.914, 1.987, 10.468], [7.906, 3.963, 0.706], [1.984, 3.962, 2.094], [1.974, 5.932, 3.51], [7.89, 5.93, 4.917], [0.017, 3.968, 6.311], [1.984, 3.962, 7.631], [2.005, 5.904, 9.051], [7.891, 5.928, 10.438], [3.963, 7.879, 0.668], [5.927, 7.887, 2.13], [5.909, 1.987, 3.533], [3.957, 2.009, 4.921], [3.965, 0.02, 6.262], [5.955, 7.886, 7.68], [5.94, 1.983, 9.057], [3.958, 1.982, 10.46], [3.967, 3.992, 0.674], [5.931, 3.985, 2.125], [5.938, 5.928, 3.517], [3.979, 5.905, 4.894], [3.938, 3.94, 6.284], [5.928, 3.983, 7.657], [5.91, 5.93, 9.072], [3.979, 5.932, 10.431], [7.91, 7.909, 11.871], [1.989, 7.91, 13.271], [2.006, 1.983, 14.697], [7.913, 1.983, 16.116], [7.906, 3.963, 11.877], [1.984, 3.962, 13.265], [1.974, 5.932, 14.682], [7.89, 5.93, 16.088], [3.963, 7.879, 11.839], [5.927, 7.887, 13.302], [5.909, 1.987, 14.704], [3.957, 2.009, 16.092], [3.967, 3.992, 11.845], [5.931, 3.985, 13.297], [5.938, 5.928, 14.688], [3.979, 5.905, 16.066], [0.022, 0.002, 17.45], [1.942, 7.897, 18.862], [1.864, 1.993, 20.1], [0.04, 1.993, 21.545], [0.132, 7.905, 22.834], [1.927, 7.874, 24.372], [1.868, 1.977, 25.658], [0.03, 2.006, 27.158], [0.042, 3.968, 17.473], [1.943, 3.97, 18.862], [1.957, 5.911, 20.22], [0.021, 5.916, 21.571], [0.026, 3.964, 22.933], [1.944, 3.99, 24.378], [1.948, 5.931, 25.797], [0.132, 5.928, 27.273], [3.937, 7.828, 17.577], [5.974, 7.876, 18.836], [6.052, 1.975, 20.125], [3.924, 1.989, 21.556], [3.81, 7.799, 22.968], [5.968, 0.067, 24.276], [6.062, 2.105, 25.749], [3.943, 1.998, 27.162], [3.922, 4.049, 17.601], [5.975, 3.992, 18.839], [5.958, 5.934, 20.248], [3.934, 5.906, 21.586], [3.942, 4.047, 23.064], [5.979, 3.905, 24.279], [5.939, 5.834, 25.906], [3.809, 5.924, 27.288], [0.022, 0.002, 28.533], [1.942, 7.897, 29.945], [1.864, 1.993, 31.183], [0.04, 1.993, 32.628], [0.042, 3.968, 28.556], [1.943, 3.97, 29.945], [1.957, 5.911, 31.303], [0.021, 5.916, 32.654], [3.937, 7.828, 28.66], [5.974, 7.876, 29.919], [6.052, 1.975, 31.209], [3.924, 1.989, 32.639], [3.922, 4.049, 28.684], [5.975, 3.992, 29.922], [5.958, 5.934, 31.331], [3.934, 5.906, 32.669]]}, "superlattice_after_relaxing": {"cell_A": [[7.914, 0.0, 0.0], [0.0, 7.914, 0.0], [0.0, 0.0, 33.381]], "symbols": ["Ge", "Ge", "Ge", "Ge", "Si", "Ge", "Ge", "Ge", "Ge", "Ge", "Ge", "Ge", "Si", "Si", "Ge", "Ge", "Ge", "Ge", "Ge", "Si", "Ge", "Ge", "Ge", "Ge", "Ge", "Ge", "Si", "Ge", "Si", "Ge", "Si", "Si", "Ge", "Ge", "Ge", "Ge", "Ge", "Ge", "Ge", "Ge", "Ge", "Ge", "Ge", "Si", "Ge", "Ge", "Si", "Ge", "Si", "Si", "Si", "Si", "Si", "Si", "Si", "Si", "Si", "Si", "Si", "Si", "Si", "Si", "Si", "Si", "Si", "Si", "Si", "Sn", "Si", "Sn", "Si", "Sn", "Si", "Si", "Si", "Si", "Si", "Si", "Sn", "Si", "Si", "Si", "Si", "Si", "Si", "Si", "Si", "Si", "Si", "Si", "Si", "Sn", "Si", "Si", "Si", "Si"], "positions_A": [[7.891, 7.927, 0.647], [1.959, 7.907, 2.093], [2.001, 1.988, 3.514], [7.912, 1.986, 4.949], [7.905, 7.912, 6.313], [1.961, 7.911, 7.67], [1.977, 2.011, 9.058], [7.917, 1.99, 10.5], [7.897, 3.954, 0.617], [1.951, 3.973, 2.077], [1.937, 5.933, 3.514], [7.892, 5.929, 4.965], [0.017, 3.96, 6.336], [1.988, 3.958, 7.647], [2.006, 5.9, 9.07], [7.892, 5.919, 10.468], [3.978, 7.792, 0.737], [5.955, 7.872, 2.153], [5.91, 1.997, 3.523], [3.956, 2.013, 4.915], [3.963, 0.019, 6.262], [5.95, 7.888, 7.699], [5.937, 1.984, 9.084], [3.954, 1.982, 10.485], [3.969, 4.088, 0.718], [5.961, 4.008, 2.117], [5.971, 5.924, 3.544], [3.973, 5.903, 4.879], [3.936, 3.942, 6.286], [5.922, 3.981, 7.675], [5.909, 5.927, 9.095], [3.978, 5.927, 10.456], [7.916, 7.905, 11.9], [1.995, 7.905, 13.31], [2.014, 1.97, 14.754], [7.909, 1.965, 16.16], [7.907, 3.96, 11.93], [1.998, 3.957, 13.321], [1.995, 5.934, 14.736], [7.873, 5.936, 16.085], [3.957, 7.878, 11.86], [5.921, 7.886, 13.314], [5.903, 1.962, 14.747], [3.966, 1.966, 16.168], [3.966, 3.987, 11.877], [5.918, 3.975, 13.345], [5.921, 5.941, 14.708], [4.001, 5.938, 16.148], [-0.008, -0.045, 17.503], [1.966, 7.876, 18.822], [1.861, 2.001, 20.031], [0.065, 1.995, 21.528], [0.145, 7.893, 22.8], [1.927, 7.87, 24.352], [1.865, 1.978, 25.632], [0.037, 2.013, 27.136], [-0.02, 3.988, 17.478], [1.966, 3.981, 18.763], [1.995, 5.894, 20.176], [0.031, 5.908, 21.514], [0.037, 3.969, 22.905], [1.943, 3.993, 24.361], [1.949, 5.931, 25.777], [0.142, 5.927, 27.257], [3.972, 7.931, 17.527], [5.956, 7.895, 18.864], [6.06, 1.972, 20.158], [3.902, 1.992, 21.532], [3.805, 7.802, 22.95], [5.976, 0.067, 24.249], [6.066, 2.109, 25.729], [3.938, 2.006, 27.14], [3.983, 3.929, 17.502], [5.956, 3.961, 18.857], [5.927, 5.927, 20.233], [3.932, 5.898, 21.587], [3.939, 4.04, 23.054], [5.985, 3.905, 24.255], [5.939, 5.832, 25.894], [3.799, 5.921, 27.273], [0.028, 0.011, 28.502], [1.936, 7.916, 29.93], [1.864, 1.969, 31.241], [-0.034, 1.974, 32.609], [0.059, 3.967, 28.548], [1.936, 3.967, 29.99], [1.945, 5.956, 31.312], [-0.01, 5.951, 32.653], [3.927, 7.832, 28.633], [5.974, 7.879, 29.866], [6.045, 1.981, 31.134], [3.986, 1.976, 32.635], [3.901, 4.051, 28.681], [5.976, 4.003, 29.877], [5.968, 5.945, 31.278], [3.964, 5.949, 32.61]]}, "run_times": ["r²SCAN+rVV10 relaxation of the 32-atom cell in our DFT code, 2 runs (32 atoms): 11 to 19 s each on 16 vCPUs (AMD EPYC).", "HSE06 levels of the 32-atom cell in our DFT code, 2 runs (32 atoms): 17 to 21 s each on 16 vCPUs (AMD EPYC).", "r²SCAN+rVV10 relaxation of a random cell of 256 atoms in our DFT code, 8 runs (256 atoms): 83 to 187 s each on 32 vCPUs (AMD EPYC, Intel Xeon).", "HSE06 levels of a random cell of 256 atoms in our DFT code, 7 runs (256 atoms): 14 to 25 s each on one H200.", "HSE06 levels of a random cell of 256 atoms in our DFT code (256 atoms): 18 s on one H100."]}